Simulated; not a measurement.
{"formula": "YSc2Ir3", "space_group": "P4/mmm", "property": "plasma frequency and Fermi velocity", "method": {"name": "r²SCAN", "program": "The DFT code and BoltzTraP2 26.3.1", "known_error": "In our tests on 28 metals, its plasma frequencies missed the measured ones by 13% in the median and were mostly too high, most of all in the magnets Fe and FeSn, at 1.7 and 2.6 times the measured."}, "notes": ["BoltzTraP2 interpolated the bands from 462 irreducible k-points. The sums over the Fermi surface are at 300 K, without spin–orbit coupling. The plasma frequency is Drude's, unscreened. All electrons are taken to have one mean free path λ, which isn't calculated. Correlations that make electrons heavier are left out."], "structure": {"cell": {"a": 3.231, "c": 10.139}, "sites": [["Y", "1a", 0, 0, 0], ["Sc", "2g", 0, 0, 0.3399], ["Ir", "1d", 0.5, 0.5, 0.5], ["Ir", "2h", 0.5, 0.5, 0.1854]], "relaxed_in": "r²SCAN", "starting_structure": "a calculated one from the Alexandria database"}, "values": {"plasma_frequency_eV": 5.13, "rms_fermi_velocity_1e5_m_per_s": 8.08, "resistivity_times_mean_free_path_1e-16_ohm_m2": 16.3, "lowest_plasma_frequency_eV": 4.41, "highest_plasma_frequency_eV": 6.34, "resistivity_times_mean_free_path_along_best_axis_1e-16_ohm_m2": 9.82, "resistivity_times_mean_free_path_along_worst_axis_1e-16_ohm_m2": 24.3}, "ground_state": {"method": "r²SCAN", "program": "dft", "energy_above_hull_meV_per_atom": 24, "magnetic_order": "none"}, "notes_on_the_results": {"notes": ["The plasma frequency is 4.41 eV in the ab plane and 6.34 along c, with a root mean square of 5.13. On their own k-mesh, these sums have 0.27 states per eV and atom at the Fermi level.", "The resistivity times λ is 24.3 × 10⁻¹⁶ Ω m² in the ab plane and 9.82 along c, with a harmonic mean of 16.3."]}, "run_times": {"this_property": ["r²SCAN single point with band energies, 4 runs (6 atoms, 432 k-points): from 9 s (bands at 84 k-points) to 28 s (bands at 320 k-points) on 4 vCPUs (AMD EPYC), summing to 77 s.", "r²SCAN single point with band energies (6 atoms, 432 k-points, bands at 462 k-points): 8 s on 16 vCPUs (AMD EPYC).", "BoltzTraP2, band interpolation and Boltzmann transport, 3 runs (6 atoms, 6 bands): from 13 s (462 irreducible k-points) to 15 s (84 irreducible k-points) on 4 vCPUs (AMD EPYC), summing to 42 s.", "Together these used 10 vCPU-minutes."]}}